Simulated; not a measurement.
{"formula": "BaMn2Sb2", "space_group": "I4/mmm", "property": "sound speeds, the Debye temperature, and rough estimates of the thermal conductivity", "method": {"name": "Christoffel's equation for sound, starting from the crystal as relaxed in r²SCAN+rVV10", "program": "dft", "run_in": "r²SCAN+rVV10", "by_quantity": ["Debye temperature, longitudinal speed of sound, transverse speed of sound: r²SCAN+rVV10, from the elastic constants"], "in_general": "The elastic constants, from strained cells in the ground state's own method, give the speeds and the Debye temperature. Cahill's model gives the conductivity of a glass, and Slack's formula a rough one for the crystal, with no scattering calculated and the anharmonicity guessed from Poisson's ratio. In our test on 51 measured crystals, with r²SCAN's elastic constants, Slack's was typically off by a factor of 2.6, either way. The ground state's own program gives the stresses. Our own scripts fit the elastic constants to them, and apply the published formulas."}, "structure": {"cell": {"a": 4.396, "c": 14.269}, "sites": [["Ba", "2a", 0, 0, 0], ["Mn", "4d", 0, 0.5, 0.25], ["Sb", "4e", 0, 0, 0.3643]], "relaxed_in": "r²SCAN+rVV10", "starting_structure": "a calculated one from the Materials Project"}, "values": {"longitudinal_sound_speed_of_a_polycrystal_in_km/s": 3.5, "shear_sound_speed_of_a_polycrystal_in_km/s": 1.95, "Debye_mean_of_the_sound_speeds_in_km/s": 2.15, "highest_sound_speed_in_any_direction_in_km/s": 3.82, "lowest_sound_speed_in_any_direction_in_km/s": 1.75, "acoustic_impedance_of_a_polycrystal_in_MRayl": 20.7, "Debye_temperature_from_the_elastic_constants_in_K": 212, "least_lattice_thermal_conductivity_at_300_K_by_Cahill's_model_in_W/(m_K)": 0.44, "lattice_thermal_conductivity_at_300_K_by_Slack's_formula_in_W/(m_K)": 3.8}, "notes_on_the_results": {"notes": ["Sound, from the elastic constants by the DFT code's r²SCAN+rVV10: in a polycrystal 3.50 km/s lengthwise and 1.95 in shear, from a bulk modulus of 42.3 GPa, a shear modulus of 22.4 GPa and a density of 5.91 g/cm³. Its acoustic impedance is 20.7 MRayl.", "The three waves' speeds in km/s are 3.82, 1.98 and 1.85 along a; 3.16, 1.85 and 1.85 along c. Over all directions they range from 1.75 to 3.82.", "Debye temperature: 212 K, from a mean speed of 2.15 km/s, which is over the single crystal's directions and weights the slowest waves most.", "Cahill's model gives 0.44 W/(m K) at 300 K for the conductivity that its lattice would have as a glass, which is roughly the least that it could have.", "Slack's formula gives 3.8 W/(m K) at 300 K, for 5 atoms in the primitive cell and a Grüneisen parameter of 1.63, which is only guessed from Poisson's ratio, 0.27. No scattering of phonons was calculated."]}, "run_times": {"this_calculation": ["r²SCAN+rVV10 relaxation in a fixed cell for the elastic constants, 5 runs (5 atoms, 16×16×16 k-mesh, spin-polarised): from 82 s (1 step) to 10 min (4 steps) on 16 vCPUs (AMD EPYC), summing to 31 min."]}}